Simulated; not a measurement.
{"formula": "Li4Ge9O20", "space_group": "C2", "property": "Bader charges", "method": {"name": "r²SCAN, with Bader's analysis of the density", "program": "our DFT code", "known_error": "In our tests on over 100 crystals, our DFT code's and VASP's mean charges of an element differed by 0.01 e in the median, and by about 0.3 e at most, in perchlorates, where our DFT code's match a calculation with all the electrons."}, "notes": ["Sites are numbered by element in the order of the structure's list, and are given only where an element's atoms differ by 0.05 e or more.", "A Bader charge is not an oxidation state: in a salt it's usually smaller, and in an alloy it also counts how the atoms share the space.", "Our own script averages the atoms' charges, and gives any maximum of the density on a bond between two like atoms of a non-metal or metalloid to those atoms.", "The remaining notes are on the crystal's structure and ground state.", "The gap in r²SCAN is typically 20 to 30% too narrow, by our tests."], "values": {"mean_charges_e": {"Li": 0.92, "Ge": 2.52, "O": -1.32}, "charges_of_unlike_sites_e": {"Ge1": 2.49, "Ge2": 2.5, "Ge3": 2.5, "Ge4": 2.58, "Ge5": 2.52, "O1": -1.34, "O2": -1.29, "O3": -1.35, "O4": -1.3, "O5": -1.32, "O6": -1.3, "O7": -1.31, "O8": -1.35, "O9": -1.32, "O10": -1.31}, "mean_basin_volumes_Å3": {"Li": 3.5, "Ge": 7.0, "O": 14.6}}, "structure": {"cell": {"a": 12.392, "b": 7.943, "c": 7.509, "beta": 90.58}, "sites": [["Li", "2a", 0, 0, 0], ["Li", "2a", 0, 0.3835, 0], ["Li", "4c", 0.1944, 0.7973, 0.6237], ["Ge", "2b", 0, 0.4357, 0.5], ["Ge", "4c", 0.0957, 0.0872, 0.3312], ["Ge", "4c", 0.0989, 0.6861, 0.24], ["Ge", "4c", 0.1525, 0.1644, 0.707], ["Ge", "4c", 0.2368, 0.5103, 0.9516], ["O", "4c", 0.0077, 0.1995, 0.7838], ["O", "4c", 0.0144, 0.5761, 0.6797], ["O", "4c", 0.0677, 0.8959, 0.2002], ["O", "4c", 0.1114, 0.9967, 0.5435], ["O", "4c", 0.1127, 0.5862, 0.0327], ["O", "4c", 0.1169, 0.3077, 0.4958], ["O", "4c", 0.1727, 0.9882, 0.8698], ["O", "4c", 0.1968, 0.3129, 0.8795], ["O", "4c", 0.2063, 0.6624, 0.3886], ["O", "4c", 0.221, 0.1379, 0.2282]], "relaxed_in": "r²SCAN", "starting_structure": "a calculated one from the Materials Project"}, "ground_state": {"method": "r²SCAN", "program": "our DFT code", "energy_above_hull_meV_per_atom": 32, "magnetic_order": "none"}, "run_times": {"this_property": ["Our DFT code, r²SCAN single point with Bader charges (33 atoms, 5×5×5 k-mesh): 30 s on 16 vCPUs (AMD EPYC)."]}}